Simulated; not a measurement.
{"formula": "La2YAg", "space_group": "P4mm", "property": "relaxed structure and formation energy", "method": {"name": "r²SCAN", "program": "dft", "known_error": "On alloys and other crystals with few anions or none in our tests, it missed measured formation enthalpies by 0.05 eV per atom and volumes by 1.5% on average. Its competing phases and elements may have used any of our builds. Put on one zero, their energies agreed within 0.13 meV per atom in nine of ten, but about one magnetic run in fifty ended in another state."}, "notes": ["The hull is built from a list of measured and predicted phases of these elements, in the same method. Most of those were relaxed by a learned potential and then loosely by DFT, which in a few left the potential's cell as it was.", "In our tests the cohesive energies of 22 transition metals missed by 0.4 eV per atom on average, and a compound carries its elements' errors in proportion.", "The states at the Fermi level are averaged over about 0.1 eV.", "A label such as La1 counts that element's sites, in the structure's order.", "The formation energy is relative to double hcp La, hcp Y (ferromagnetic in r²SCAN, unlike the real metal; the moments lower that metal by about 40 meV per Y atom) and fcc Ag.", "Our list of phases has no other structure of this formula, so none was compared.", "r²SCAN can give a metal moments that are too large, or that the real one lacks, and can choose the wrong order."], "values": {"formation_energy_eV_per_atom": -0.147, "energy_above_hull_meV_per_atom": 14, "cohesive_energy_eV_per_atom": 3.86, "band_gap_eV": 0.0, "states_at_fermi_level_per_eV_per_atom": 0.84, "unenhanced_sommerfeld_coefficient_mJ_per_K2_per_mol_of_atoms": 1.99, "density_g_per_cm3": 6.31, "volume_Å3_per_atom": 31.25, "magnetic_order": "antiferromagnetic", "kind_of_order_is_decided_in_this_method": true, "net_moment_μB_per_formula_unit": 0.0, "dimensions_of_bonding": 3, "is_polar": true, "nearest_neighbours_Å": {"Y–Ag": 3.11, "La–Ag": 3.36, "La–Y": 3.68}, "neighbours": {"La1": "4 Ag at 3.36 Å, 1 Y at 3.72 Å and 8 La (4 at 3.73 and 4 at 3.77 Å)", "La2": "4 Y at 3.68 Å and 8 La (4 at 3.73 and 4 at 3.77 Å)", "Y": "4 Ag at 3.11 Å, 5 La (4 at 3.68 and 1 at 3.72 Å) and 4 Y at 3.73 Å", "Ag": "4 Y at 3.11 Å, 4 La at 3.36 Å and 4 Ag at 3.73 Å"}, "lowest_mixture_of_other_formulas": [{"formula": "YAg", "space_group": "Pm-3m", "share_of_atoms": 0.5, "formation_energy_eV_per_atom": -0.323, "structure_is_from": "the Materials Project"}, {"formula": "La", "share_of_atoms": 0.5}], "energy_above_that_mixture_meV_per_atom": 14}, "structure": {"cell": {"a": 3.729, "c": 8.989}, "sites": [["La", "1a", 0, 0, 0], ["La", "1b", 0.5, 0.5, 0.2995], ["Y", "1a", 0, 0, 0.5856], ["Ag", "1b", 0.5, 0.5, 0.7681]], "relaxed_in": "r²SCAN", "before_relaxation": {"source": "a calculated one from the Alexandria database", "space_group": "P4mm", "cell": {"a": 3.731, "c": 8.867}, "sites": [["La", "1a", 0, 0, 0], ["La", "1b", 0.5, 0.5, 0.2954], ["Y", "1a", 0, 0, 0.5824], ["Ag", "1b", 0.5, 0.5, 0.7698]]}}, "notes_on_the_results": {"notes": ["DFT reaches this structure both by itself and after a learned potential has taken the relaxation's first steps. No distortion of lower symmetry was looked for, except any that an order of spins or orbitals brings, so the crystal may be unstable against one."]}, "run_times": {"relaxation_and_ground_state": ["The learned potential PET-MAD, first guess at the structure, which DFT may not use (4 atoms): 13 s on 4 vCPUs (AMD EPYC).", "r²SCAN single point, 11 runs: from 9 s (4 atoms, 256 k-points, light settings) to 69 s (8 atoms, 128 k-points, spin-polarised, light settings) on 4 vCPUs (AMD EPYC), summing to 6.5 min.", "r²SCAN single point (8 atoms, 900 k-points, spin-polarised): 40 s on 16 vCPUs (AMD EPYC).", "r²SCAN relaxation, 3 runs (4 atoms, spin-polarised): from 21 s (147 k-points, 4 steps) to 54 s (300 k-points, 6 steps) on 4 vCPUs (AMD EPYC), summing to 1.8 min.", "r²SCAN relaxation, 3 runs (spin-polarised, 4 steps): from 21 s (8 atoms, 196 k-points) to 47 s (4 atoms, 1,800 k-points) on 16 vCPUs (AMD EPYC), summing to 1.9 min.", "r²SCAN single point, 4 runs (8 atoms, 128 k-points, spin-polarised, light settings): 31 s to 1.9 min each on 4 vCPUs (AMD EPYC), summing to 4.4 min.", "r²SCAN single point with band energies (8 atoms, 900 k-points, bands at 124 k-points, spin-polarised): 63 s on 16 vCPUs (AMD EPYC).", "Together these used 1.8 vCPU-hours."]}}